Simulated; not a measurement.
{"formula": "BaHgSiS4", "space_group": "Ama2", "property": "spin–orbit splittings at the band edges", "method": {"name": "r²SCAN with spin–orbit coupling", "program": "dft", "known_error": "In our tests on 11 semiconductors with no atom heavier than tellurium, r²SCAN's split-off energies were typically 5% under the measured ones (in Carrier and Wei, arXiv:cond-mat/0403409), while its gaps are usually too narrow, and its spin splittings have had only one test against measurement (Sakano et al., arXiv:1205.3005)."}, "notes": ["The bands, and so the gap, were made self-consistent with spin–orbit coupling, with no atom moved.", "Coordinates of k are in the reciprocal axes of the conventional cell.", "The remaining notes are on the crystal's structure and ground state.", "The gap in r²SCAN+rVV10 is typically 20 to 30% too narrow, by our tests."], "values": {"r²SCAN_gap_without_the_coupling_eV": 2.54, "r²SCAN_gap_with_the_coupling_eV": 2.53, "valence_top_at": "zone-boundary point k = (0, 1, 0)", "conduction_bottom_at": "zone-boundary point k = (0, 0.5, 0.5)", "valence_spin_splitting_meV": 0, "valence_spin_splitting_coefficient_α_eV_Å": "under 0.05", "conduction_spin_splitting_meV": 0, "conduction_spin_splitting_coefficient_α_eV_Å": 0.09}, "structure": {"cell": {"a": 10.734, "b": 10.487, "c": 6.416}, "sites": [["Ba", "4a", 0, 0, 0], ["Hg", "4b", 0.25, 0.1753, 0.4373], ["Si", "4b", 0.25, 0.2874, 0.9787], ["S", "4b", 0.25, 0.112, 0.8009], ["S", "4b", 0.25, 0.4368, 0.7608], ["S", "8c", 0.0903, 0.2787, 0.1776]], "relaxed_in": "r²SCAN+rVV10", "starting_structure": "a calculated one, made by putting other elements into a structure from the Materials Project or the Crystallography Open Database and relaxing it with the learned potential PET-OMat"}, "ground_state": {"method": "r²SCAN+rVV10", "program": "dft", "energy_above_hull_meV_per_atom": 0, "magnetic_order": "none"}, "notes_on_the_results": {"notes": ["Without the coupling, neither edge is a threefold level that lies clear of the other bands, so no split-off energy is given.", "Spins at the valence edge: the band's two branches lie within 1 meV of each other. Near the zone-boundary point k = (0, 1, 0) they have no splitting that is linear in k, or one with a coefficient under 0.05 eV Å. The fit gives about 0.048, which is too small to be resolved here.", "Spins at the conduction edge: the band's two branches lie within 1 meV of each other. Near the zone-boundary point k = (0, 0.5, 0.5) they part by 2αk, with a linear coefficient α of 0.09 eV Å roughly along [0 1 −3] and next to nothing across it. The spins keep mostly to one axis, along [1 0 0]. Their component along it makes up 95% of their squared length, with each direction of k weighted by its splitting squared. Rashba's pattern makes up 65% of the spins' squared length, with the same weights."]}, "run_times": {"this_property": ["r²SCAN single point, 2 runs (14 atoms): 20 s (32 k-points) and 45 s (108 k-points) on 4 vCPUs (Intel Xeon).", "r²SCAN single point with band energies (14 atoms, 32 k-points, bands at 55 k-points): 22 s on 16 vCPUs (Intel Xeon).", "r²SCAN single point with band energies (14 atoms, 32 k-points, bands at 23 k-points): 33 s on 4 vCPUs (Intel Xeon).", "r²SCAN+SOC single point with band energies (14 atoms, 32 k-points, with a search for the band edges over many further k-points): 70 s on 16 vCPUs (Intel Xeon).", "Together these used 31 vCPU-minutes."]}}